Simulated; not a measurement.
{"formula": "MgCuAu2", "space_group": "Fm-3m", "property": "Bader charges", "method": {"name": "r²SCAN, with Bader's analysis of the density", "program": "our DFT code", "known_error": "In our tests on over 100 crystals, our DFT code's and VASP's mean charges of an element differed by 0.01 e in the median, and by about 0.3 e at most, in perchlorates, where our DFT code's match a calculation with all the electrons."}, "notes": ["A Bader charge is not an oxidation state: in a salt it's usually smaller, and in an alloy it also counts how the atoms share the space.", "Our own script averages the atoms' charges, and gives any maximum of the density on a bond between two like atoms of a non-metal or metalloid to those atoms.", "Electrons between the atoms, as in an electride, count as an atom's unless the density has a maximum there.", "The values leave out spin–orbit coupling."], "values": {"mean_charges_e": {"Mg": 1.64, "Cu": 0.25, "Au": -0.95}, "mean_basin_volumes_Å3": {"Mg": 5.3, "Cu": 12.2, "Au": 22.9}}, "structure": {"cell": {"a": 6.325}, "sites": [["Mg", "4a", 0, 0, 0], ["Cu", "4b", 0.5, 0.5, 0.5], ["Au", "8c", 0.25, 0.25, 0.25]], "relaxed_in": "r²SCAN", "starting_structure": "a calculated one from the Alexandria database"}, "ground_state": {"method": "r²SCAN", "program": "our DFT code", "energy_above_hull_meV_per_atom": 23, "magnetic_order": "none"}, "run_times": {"this_property": ["Our DFT code, r²SCAN single point with Bader charges (4 atoms, 15×15×15 k-mesh): 10 s on 4 vCPUs (AMD EPYC)."]}}